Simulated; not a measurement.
{"series": "Selective deposition: a molecule's loss from a layer of SiMe₃(OMe) [methoxytrimethylsilane] on each surface, by H₂O [water]", "what_changes": "the surface", "about": "These values are gathered from the members' own records, and the series may have further members that aren't given here. A pair of members is compared in the methods that have both. The methods disagree on it if two put it in opposite orders, each by more than any stated margin, and it's otherwise too close to tell if one is within that margin. Signs are counted likewise. A percentage is null where the mean size is within the margin. Agreement between methods doesn't show that they're right.", "quantities": [{"quantity": "the energy of the fastest reaction's top, from the reactants, in eV", "methods_and_checks": ["Each member is the first loss from one small, full layer, of a molecule from its better-held half (or of the nearest pairs, for a disulfide). A molecule's going back as it came is left out of the losses by heat. Which sorts were searched depends on what lies near those molecules, such as a proton of the face's, so a difference between members may be their packings' doing. A lower path, or another reaction altogether, may exist. Plane-wave PAW DFT on slabs in the DFT code. Learned potentials proposed the structures, r²SCAN+rVV10 converged them, and any other method is a single point on those. Energies have no zero-point terms. The fastest of the searched reactions is taken for each member, by transition-state theory at 250 °C and 10 Pa, so its sort can change along the series. No rate can exceed the gas's collisions with a site. A star marks what is bound to the surface, and an amorphous face is one small patch, whose sites may not be typical. A product can fall back until its by-product leaves, or until a further step uses it up, which is assumed to take a second. An H atom that splits off an arriving molecule on a metal is assumed not to return. This method's transition states missed our check against measurements: r²SCAN+rVV10 put 18 of 19, mostly of small molecules on silicon and metals, lower against the gas than experiments do, and was off by 0.38 eV on average (76% of their mean size, or 3.7 decades in a rate at 250 °C), and rev-vdW-DF2 by 0.30 eV (59%). A second check judged r²SCAN+rVV10's mean errors by pass marks that we fixed beforehand. Its measurements are mostly of small molecules, and its desorptions mostly of weakly bound ones, near 200 K. The 55 free-energy barriers to desorption from metals were 22% off, mostly too high, which passes, but is no better than guessing one value for all (rev-vdW-DF2 was 30% off, mostly too low, and misses). Without Au and Ag r²SCAN+rVV10's error is 32%, which would miss. The 31 on bare oxides and graphite were 18% off, which passes (rev-vdW-DF2 was 29% off, and misses). The 20 prefactors of desorption were 1.5 decades off, mostly too high, which only just passes, but is no better than guessing one value for all. The 16 free-energy barriers to a first reaction on metals were 26% off, mostly too low, which misses (rev-vdW-DF2 was 26% off, mostly too low, and misses). The 14 free-energy barriers to a layer's decomposition on metals were 51% off, mostly too high, which misses, and is no better than guessing one value for all (rev-vdW-DF2 was 50% off, and misses). The worst was four times too high, in a perfect layer that left its fragments no free site, and 3 more layers gave no value. The 10 chances that a precursor reacts at a collision were 4.2 decades off, too high in 8, which misses, and is no better than guessing one value for all (rev-vdW-DF2 was 4.0 decades off, too high in 8, and misses). About half of those references are our estimates from the dose that saturates a face, whereas the calculation is for its best site. The 12 chances that H₂ or CH₄ reacts at a collision with a metal were 1.6 decades off, too high in 12, which passes (rev-vdW-DF2 was 1.0 decades off, too high in 10, and passes). The 43 full layers' densities were 27% off, which misses. On metals the outcome was right for 42 of 43 molecules that react on heating, and 18 of 27 that leave whole, which misses. Another 5 of its slowest cases hadn't ended. No rate was checked for a precursor of Mo, Ru or Hf, on a native oxide, or for any precursor on a layer. These are calculated steps on ideal slabs, and no forecast of whether or where a film grows, even where the methods agree. A rule that we built on such steps called 22 of 50 published cases of selective deposition rightly (44%), where always saying “no selectivity” gets 25."], "members": [{"member": "amorphous HfO₂ with 6.7 OH per nm²", "note": "C₃H₉OSi* + H₂O → C₃H₁₀OSi + OH*. In r²SCAN+rVV10 its products lie 0.40 eV above that top, which can matter more to its rate. ", "r²SCAN+rVV10": 0.07, "rev-vdW-DF2": 0.14, "optB88-vdW": 0.12, "HSE06-D3(BJ)": 0.2, "ωB97M-V": 0.15}, {"member": "bare Ru(0001)", "note": "C₄H₁₁OSi* + H₂O → SiMe₃(OMe) + OH*. Its cell is the wider one. The face has rearranged under the bound molecule, in that 1 of its Ru–O, 1 of its Ru–C and 1 of its Ru–H bonds parted. The binding includes that, and no barrier to it was searched for. The layer is crowded, in that its weakest molecule gains 0.4 eV less than a lone one in r²SCAN+rVV10. Any one molecule's loss can relieve that, so a fast loss may only thin the layer. Of the layer's molecules, 2 broke further as it was packed. Only the others were tried, and the best held of those where the better-held half has none. ", "r²SCAN+rVV10": 0.42, "rev-vdW-DF2": 0.48, "optB88-vdW": 0.39}, {"member": "bare W(110)", "note": "C₄H₁₁OSi* + H₂O → SiMe₃(OMe) + OH*. Its cell is the wider one. The layer is crowded, in that its weakest molecule gains 0.6 eV less than a lone one in r²SCAN+rVV10. Any one molecule's loss can relieve that, so a fast loss may only thin the layer. Of the layer's molecules, 1 broke further as it was packed. Only the others were tried, and the best held of those where the better-held half has none. ", "r²SCAN+rVV10": 0.15, "rev-vdW-DF2": 0.24, "optB88-vdW": 0.21}], "agreement": {"margin": 0.03, "all methods": {"on_each_member's_sign": {"agree": 3, "disagree": 0}, "on_each_pair's_order": {"agree": 3, "disagree": 0}}, "rev-vdW-DF2 against r²SCAN+rVV10": {"on_each_member's_sign": {"agree": 3, "disagree": 0}, "on_each_pair's_order": {"agree": 3, "disagree": 0}, "mean_difference": 0.0733, "mean_absolute_difference_as_percent_of_the_mean_size": 34.4, "mean_absolute_difference_in_changes_between_members_as_percent_of_their_mean_size": 8.6}, "optB88-vdW against r²SCAN+rVV10": {"on_each_member's_sign": {"agree": 3, "disagree": 0}, "on_each_pair's_order": {"agree": 3, "disagree": 0}, "mean_difference": 0.0267, "mean_absolute_difference_as_percent_of_the_mean_size": 21.9, "mean_absolute_difference_in_changes_between_members_as_percent_of_their_mean_size": 25.7}}}, {"quantity": "the fastest reaction's barrier from the bound molecule, in eV", "methods_and_checks": ["Each member is the first loss from one small, full layer, of a molecule from its better-held half (or of the nearest pairs, for a disulfide). A molecule's going back as it came is left out of the losses by heat. Which sorts were searched depends on what lies near those molecules, such as a proton of the face's, so a difference between members may be their packings' doing. A lower path, or another reaction altogether, may exist. Plane-wave PAW DFT on slabs in the DFT code. Learned potentials proposed the structures, r²SCAN+rVV10 converged them, and any other method is a single point on those. Energies have no zero-point terms. The fastest of the searched reactions is taken for each member, by transition-state theory at 250 °C and 10 Pa, so its sort can change along the series. No rate can exceed the gas's collisions with a site. A star marks what is bound to the surface, and an amorphous face is one small patch, whose sites may not be typical. A product can fall back until its by-product leaves, or until a further step uses it up, which is assumed to take a second. An H atom that splits off an arriving molecule on a metal is assumed not to return. This method's transition states missed our check against measurements: r²SCAN+rVV10 put 18 of 19, mostly of small molecules on silicon and metals, lower against the gas than experiments do, and was off by 0.38 eV on average (76% of their mean size, or 3.7 decades in a rate at 250 °C), and rev-vdW-DF2 by 0.30 eV (59%). A second check judged r²SCAN+rVV10's mean errors by pass marks that we fixed beforehand. Its measurements are mostly of small molecules, and its desorptions mostly of weakly bound ones, near 200 K. The 55 free-energy barriers to desorption from metals were 22% off, mostly too high, which passes, but is no better than guessing one value for all (rev-vdW-DF2 was 30% off, mostly too low, and misses). Without Au and Ag r²SCAN+rVV10's error is 32%, which would miss. The 31 on bare oxides and graphite were 18% off, which passes (rev-vdW-DF2 was 29% off, and misses). The 20 prefactors of desorption were 1.5 decades off, mostly too high, which only just passes, but is no better than guessing one value for all. The 16 free-energy barriers to a first reaction on metals were 26% off, mostly too low, which misses (rev-vdW-DF2 was 26% off, mostly too low, and misses). The 14 free-energy barriers to a layer's decomposition on metals were 51% off, mostly too high, which misses, and is no better than guessing one value for all (rev-vdW-DF2 was 50% off, and misses). The worst was four times too high, in a perfect layer that left its fragments no free site, and 3 more layers gave no value. The 10 chances that a precursor reacts at a collision were 4.2 decades off, too high in 8, which misses, and is no better than guessing one value for all (rev-vdW-DF2 was 4.0 decades off, too high in 8, and misses). About half of those references are our estimates from the dose that saturates a face, whereas the calculation is for its best site. The 12 chances that H₂ or CH₄ reacts at a collision with a metal were 1.6 decades off, too high in 12, which passes (rev-vdW-DF2 was 1.0 decades off, too high in 10, and passes). The 43 full layers' densities were 27% off, which misses. On metals the outcome was right for 42 of 43 molecules that react on heating, and 18 of 27 that leave whole, which misses. Another 5 of its slowest cases hadn't ended. No rate was checked for a precursor of Mo, Ru or Hf, on a native oxide, or for any precursor on a layer. These are calculated steps on ideal slabs, and no forecast of whether or where a film grows, even where the methods agree. A rule that we built on such steps called 22 of 50 published cases of selective deposition rightly (44%), where always saying “no selectivity” gets 25."], "members": [{"member": "amorphous HfO₂ with 6.7 OH per nm²", "note": "C₃H₉OSi* + H₂O → C₃H₁₀OSi + OH*. In r²SCAN+rVV10 its products lie 0.40 eV above that top, which can matter more to its rate. ", "r²SCAN+rVV10": 1.08, "rev-vdW-DF2": 0.99, "optB88-vdW": 1.07, "HSE06-D3(BJ)": 1.08, "ωB97M-V": 1.17}, {"member": "bare Ru(0001)", "note": "C₄H₁₁OSi* + H₂O → SiMe₃(OMe) + OH*. Its cell is the wider one. The face has rearranged under the bound molecule, in that 1 of its Ru–O, 1 of its Ru–C and 1 of its Ru–H bonds parted. The binding includes that, and no barrier to it was searched for. The layer is crowded, in that its weakest molecule gains 0.4 eV less than a lone one in r²SCAN+rVV10. Any one molecule's loss can relieve that, so a fast loss may only thin the layer. Of the layer's molecules, 2 broke further as it was packed. Only the others were tried, and the best held of those where the better-held half has none. ", "r²SCAN+rVV10": 0.93, "rev-vdW-DF2": 0.87, "optB88-vdW": 0.83}, {"member": "bare W(110)", "note": "C₄H₁₁OSi* + H₂O → SiMe₃(OMe) + OH*. Its cell is the wider one. The layer is crowded, in that its weakest molecule gains 0.6 eV less than a lone one in r²SCAN+rVV10. Any one molecule's loss can relieve that, so a fast loss may only thin the layer. Of the layer's molecules, 1 broke further as it was packed. Only the others were tried, and the best held of those where the better-held half has none. ", "r²SCAN+rVV10": 0.65, "rev-vdW-DF2": 0.59, "optB88-vdW": 0.56}], "agreement": {"margin": 0.03, "all methods": {"on_each_member's_sign": {"agree": 3, "disagree": 0}, "on_each_pair's_order": {"agree": 3, "disagree": 0}}, "rev-vdW-DF2 against r²SCAN+rVV10": {"on_each_member's_sign": {"agree": 3, "disagree": 0}, "on_each_pair's_order": {"agree": 3, "disagree": 0}, "mean_difference": -0.07, "mean_absolute_difference_as_percent_of_the_mean_size": 7.9, "mean_absolute_difference_in_changes_between_members_as_percent_of_their_mean_size": 7.0}, "optB88-vdW against r²SCAN+rVV10": {"on_each_member's_sign": {"agree": 3, "disagree": 0}, "on_each_pair's_order": {"agree": 3, "disagree": 0}, "mean_difference": -0.0667, "mean_absolute_difference_as_percent_of_the_mean_size": 7.5, "mean_absolute_difference_in_changes_between_members_as_percent_of_their_mean_size": 20.9}}}, {"quantity": "the fastest reaction's effective free-energy barrier G at 250 °C and 10 Pa, in eV, such that its rate for a site is (kT/h) exp(−G/kT)", "methods_and_checks": ["Each member is the first loss from one small, full layer, of a molecule from its better-held half (or of the nearest pairs, for a disulfide). A molecule's going back as it came is left out of the losses by heat. Which sorts were searched depends on what lies near those molecules, such as a proton of the face's, so a difference between members may be their packings' doing. A lower path, or another reaction altogether, may exist. Plane-wave PAW DFT on slabs in the DFT code. Learned potentials proposed the structures, r²SCAN+rVV10 converged them, and any other method is a single point on those. Energies have no zero-point terms. The fastest of the searched reactions is taken for each member, by transition-state theory at 250 °C and 10 Pa, so its sort can change along the series. No rate can exceed the gas's collisions with a site. A star marks what is bound to the surface, and an amorphous face is one small patch, whose sites may not be typical. A product can fall back until its by-product leaves, or until a further step uses it up, which is assumed to take a second. An H atom that splits off an arriving molecule on a metal is assumed not to return. This method's transition states missed our check against measurements: r²SCAN+rVV10 put 18 of 19, mostly of small molecules on silicon and metals, lower against the gas than experiments do, and was off by 0.38 eV on average (76% of their mean size, or 3.7 decades in a rate at 250 °C), and rev-vdW-DF2 by 0.30 eV (59%). A second check judged r²SCAN+rVV10's mean errors by pass marks that we fixed beforehand. Its measurements are mostly of small molecules, and its desorptions mostly of weakly bound ones, near 200 K. The 55 free-energy barriers to desorption from metals were 22% off, mostly too high, which passes, but is no better than guessing one value for all (rev-vdW-DF2 was 30% off, mostly too low, and misses). Without Au and Ag r²SCAN+rVV10's error is 32%, which would miss. The 31 on bare oxides and graphite were 18% off, which passes (rev-vdW-DF2 was 29% off, and misses). The 20 prefactors of desorption were 1.5 decades off, mostly too high, which only just passes, but is no better than guessing one value for all. The 16 free-energy barriers to a first reaction on metals were 26% off, mostly too low, which misses (rev-vdW-DF2 was 26% off, mostly too low, and misses). The 14 free-energy barriers to a layer's decomposition on metals were 51% off, mostly too high, which misses, and is no better than guessing one value for all (rev-vdW-DF2 was 50% off, and misses). The worst was four times too high, in a perfect layer that left its fragments no free site, and 3 more layers gave no value. The 10 chances that a precursor reacts at a collision were 4.2 decades off, too high in 8, which misses, and is no better than guessing one value for all (rev-vdW-DF2 was 4.0 decades off, too high in 8, and misses). About half of those references are our estimates from the dose that saturates a face, whereas the calculation is for its best site. The 12 chances that H₂ or CH₄ reacts at a collision with a metal were 1.6 decades off, too high in 12, which passes (rev-vdW-DF2 was 1.0 decades off, too high in 10, and passes). The 43 full layers' densities were 27% off, which misses. On metals the outcome was right for 42 of 43 molecules that react on heating, and 18 of 27 that leave whole, which misses. Another 5 of its slowest cases hadn't ended. No rate was checked for a precursor of Mo, Ru or Hf, on a native oxide, or for any precursor on a layer. These are calculated steps on ideal slabs, and no forecast of whether or where a film grows, even where the methods agree. A rule that we built on such steps called 22 of 50 published cases of selective deposition rightly (44%), where always saying “no selectivity” gets 25."], "members": [{"member": "amorphous HfO₂ with 6.7 OH per nm²", "note": "C₃H₉OSi* + H₂O → C₃H₁₀OSi + OH*. In r²SCAN+rVV10 its products lie 0.40 eV above that top, which can matter more to its rate. In r²SCAN+rVV10 that rate is 10^-0.0 s⁻¹. ", "r²SCAN+rVV10": 1.36, "rev-vdW-DF2": 1.43, "optB88-vdW": 1.41, "HSE06-D3(BJ)": 1.49, "ωB97M-V": 1.44}, {"member": "bare Ru(0001)", "note": "C₄H₁₁OSi* + H₂O → SiMe₃(OMe) + OH*. In r²SCAN+rVV10 that rate is 10^-1.7 s⁻¹. Its cell is the wider one. The face has rearranged under the bound molecule, in that 1 of its Ru–O, 1 of its Ru–C and 1 of its Ru–H bonds parted. The binding includes that, and no barrier to it was searched for. The layer is crowded, in that its weakest molecule gains 0.4 eV less than a lone one in r²SCAN+rVV10. Any one molecule's loss can relieve that, so a fast loss may only thin the layer. Of the layer's molecules, 2 broke further as it was packed. Only the others were tried, and the best held of those where the better-held half has none. ", "r²SCAN+rVV10": 1.53, "rev-vdW-DF2": 1.6, "optB88-vdW": 1.51}, {"member": "bare W(110)", "note": "C₄H₁₁OSi* + H₂O → SiMe₃(OMe) + OH*. In r²SCAN+rVV10 that rate is 10^-1.5 s⁻¹. Its cell is the wider one. The layer is crowded, in that its weakest molecule gains 0.6 eV less than a lone one in r²SCAN+rVV10. Any one molecule's loss can relieve that, so a fast loss may only thin the layer. Of the layer's molecules, 1 broke further as it was packed. Only the others were tried, and the best held of those where the better-held half has none. ", "r²SCAN+rVV10": 1.51, "rev-vdW-DF2": 1.6, "optB88-vdW": 1.57}], "agreement": {"margin": 0.05, "all methods": {"on_each_member's_sign": {"agree": 3, "disagree": 0}, "on_each_pair's_order": {"agree": 2, "disagree": 0, "too_close_to_tell": 1}}, "rev-vdW-DF2 against r²SCAN+rVV10": {"on_each_member's_sign": {"agree": 3, "disagree": 0}, "on_each_pair's_order": {"agree": 2, "disagree": 0, "too_close_to_tell": 1}, "mean_difference": 0.0767, "mean_absolute_difference_as_percent_of_the_mean_size": 5.2, "mean_absolute_difference_in_changes_between_members_as_percent_of_their_mean_size": 11.8}, "optB88-vdW against r²SCAN+rVV10": {"on_each_member's_sign": {"agree": 3, "disagree": 0}, "on_each_pair's_order": {"agree": 2, "disagree": 0, "too_close_to_tell": 1}, "mean_difference": 0.03, "mean_absolute_difference_as_percent_of_the_mean_size": 3.0, "mean_absolute_difference_in_changes_between_members_as_percent_of_their_mean_size": 47.1}}}]}